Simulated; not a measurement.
{"material": "amorphous SiO₂/largely crystalline HfO₂ with an oxide layer of 75% P and 25% Y", "family": "dipole layers between amorphous silica and largely crystalline hafnia", "design": {"dopant": "P", "codopant": "Y", "share": 25}, "added_cations_1e14_per_cm2": {"P": 5.44, "Y": 1.81}, "method": "Learned potentials made this structure. NEP89 quenched the two films, and PET-MAD relaxed them, and then, with every mass set to 25 u, melted the middle of the stack at 5000 K, held it at 3200 K for 4.5 ps, cooled it to 1400 K in 9 ps and then to 100 K, and relaxed it. r²SCAN at 500 eV (PAW, Γ point, dipole correction) then relaxed it for up to 12 steps, towards 0.12 eV/Å. Atoms tagged 0 stayed where the potentials put them, and those tagged 2 moved as one body. The undoped stacks' and crystalline oxides' values were calculated beforehand in the DFT code, with the same PAW files. A threshold shift is the vacuum step of a blank, which is the same stack with a layer of HfO₂, less this stack's. Each film's order is measured by the strongest Bragg peak of its outermost 12 cations, which is 1 in a perfect crystal. With only that many atoms, even a glass has a sizeable peak by chance. They are mostly atoms that are held during the melt, so either film can be less ordered nearer the layer. A cell counts only if a chain of bonds to oxygen joins the silica to the hafnia. By our own rule, a bond is within 1.25 times the sum of two covalent radii, or 3.1 Å for Ag, Cd, Hg, Tl, Pb, Bi and Po. This test wasn't applied to the blank's cells, or to those of the check against measurements. In trials with P alone, no chain of bonds joined the silica to the hafnia in 3 of 16 cells. The shift of such a cell is that of two separate faces with the oxide between them, and not of a bonded gate stack.", "check_against_measurements": "This method missed its check: for six elements, differences between mean shifts were 0.32 V off, where 0.25 was allowed and predicting no change gives 0.44. That supports a large change's direction, and not its size. The other quantities are unchecked. No measured shift was compared for P. Measured with Y alone, in other stacks: −0.14 V for 0.1 nm of its oxide, and −0.22 V for 0.7 nm (Zheng et al., IEEE Transactions on Electron Devices, 2022).", "limits": "There is no silicon channel, gate metal or fixed charge, and the layer was put at the interface by hand. The potentials have no explicit long-range electrostatics. PET-MAD's energies favour large dipoles more than r²SCAN's do, so it probably exaggerates differences between layers. The slab's free faces can set its gap. The melt's height is fixed by an assumed volume for each oxide, which the added thickness mostly repeats.", "zero_of_the_shifts": "The blank only adds HfO₂ to HfO₂, which should shift nothing, yet its vacuum step lies 0.26 ± 0.05 V from that of the stack with no layer, for an unknown cause. So the zero of these shifts is unsure by about that much, and those from the blank were mostly more negative than the measured ones.", "threshold_shift_of_all_cells_V": {"mean": -0.42, "standard_error": 0.111, "cells": 114, "mean_from_the_stack_with_no_layer": -0.139}, "r2SCAN": {"vacuum_step_hafnia_less_silica_eV": 0.02, "slab_gap_eV": 3.927, "highest_filled_state_shares": {"Si": 0.0, "O": 0.94, "Hf": 0.05, "P": 0.0, "Y": 0.0}, "lowest_empty_state_shares": {"Si": 0.18, "O": 0.72, "Hf": 0.07, "P": 0.01, "Y": 0.02}, "threshold_shift_V": -1.714, "largest_force_left_eV_per_angstrom": 0.118, "dopants": {"P": {"effective_coordination_number": 3.9, "oxygen_bond_angstrom": 1.534, "share_of_its_oxygens_on_Si": 0.3, "share_of_its_oxygens_on_Hf": 0.57}, "Y": {"effective_coordination_number": 4.76, "oxygen_bond_angstrom": 2.199, "share_of_its_oxygens_on_Si": 0.33, "share_of_its_oxygens_on_Hf": 0.56}}, "strongest_Bragg_peak_of_the_outermost": {"Hf": 1.0, "Si": 0.62}, "fewest_bonds_to_cut_to_part_the_films": 6, "Si_O_Si_bridges": 41, "oxygens_on_one_Si": 14, "O_O_bonds": 0}, "structure_from_the_learned_potentials": {"cell_angstrom": [10.5, 10.5, 30.0], "elements": "Si O O O O O Si O O O O O Si Si O Si O O O Si O O O Si O Si Si Si O O Si Si O Si Si Si O O O Si Si O Si O O Si O O O O O Si O Si O O O O Si O Si O Si O O O O O O O O O O O O O O O Hf Hf O O O O O Hf Hf Hf Hf O O O O O O O Hf O Hf Hf O Hf O Hf Hf O O O O O Hf O O O O O O Hf O O O Hf O O Hf Hf O Hf O O Hf O Hf Hf O Hf O O O O O O Hf Hf O O O O P O P O P P O O O O Y O O P O P Y O O O O O", "tags": "11011111001111111000010010000111011000100000100000101010101000101110011111122212122121211121221121222221222111211212211212111112221221221112221111111111111111111111111111", "positions_angstrom": [[0.08, 1.132, 11.611], [9.209, 4.39, 13.853], [5.498, 1.942, 7.743], [8.493, 6.96, 11.292], [9.824, 10.32, 12.16], [3.709, 7.757, 10.006], [2.542, 6.816, 9.396], [4.187, 2.559, 15.69], [8.62, 5.064, 6.643], [3.021, 6.167, 7.949], [3.856, 1.716, 12.317], [7.614, 2.317, 12.995], [5.026, 8.445, 10.613], [8.879, 9.563, 13.241], [6.611, 4.382, 14.258], [1.115, 6.606, 16.886], [7.785, 4.499, 11.647], [2.45, 4.68, 5.74], [6.457, 4.384, 7.972], [3.416, 8.642, 6.204], [3.221, 0.674, 7.383], [8.284, 5.68, 9.184], [1.993, 8.897, 7.0], [6.089, 3.212, 6.921], [0.184, 6.698, 15.588], [8.752, 9.887, 7.265], [2.376, 6.126, 6.434], [6.188, 8.374, 7.755], [5.011, 3.895, 5.917], [3.726, 1.53, 9.817], [1.3, 4.67, 11.268], [4.398, 0.226, 12.843], [9.232, 0.253, 5.966], [8.737, 5.425, 10.691], [0.181, 3.581, 13.673], [0.744, 7.982, 7.527], [3.233, 3.182, 7.736], [9.786, 8.64, 7.438], [1.145, 7.604, 9.065], [7.53, 5.58, 7.759], [8.826, 3.444, 6.544], [0.48, 1.343, 7.583], [0.002, 1.269, 6.024], [3.533, 9.895, 5.174], [2.221, 5.78, 10.584], [3.462, 3.5, 6.136], [7.404, 2.807, 6.073], [4.726, 8.61, 7.137], [8.807, 0.345, 8.584], [3.287, 2.171, 5.23], [5.933, 0.528, 13.374], [3.953, 1.818, 8.285], [1.645, 0.762, 11.386], [2.821, 0.724, 5.777], [2.049, 3.276, 10.879], [9.991, 2.781, 5.616], [7.591, 9.0, 12.323], [9.069, 2.975, 8.086], [7.704, 3.958, 13.191], [6.768, 6.92, 7.337], [9.789, 1.638, 8.643], [0.836, 6.633, 6.596], [2.805, 1.868, 11.095], [7.237, 9.408, 7.091], [3.412, 10.37, 14.021], [10.096, 1.779, 10.211], [10.419, 2.296, 12.722], [3.229, 7.18, 5.523], [1.272, 0.677, 5.262], [10.263, 4.902, 10.734], [6.774, 1.942, 15.344], [6.037, 8.701, 9.355], [3.726, 5.371, 21.168], [3.895, 3.7, 18.951], [8.763, 9.348, 17.371], [10.171, 5.43, 24.777], [2.114, 5.436, 24.816], [7.682, 3.688, 23.008], [5.563, 3.835, 15.947], [0.966, 0.18, 24.397], [8.659, 2.217, 21.069], [10.208, 3.679, 22.82], [2.115, 8.929, 24.816], [5.785, 5.835, 17.416], [4.915, 5.442, 24.758], [0.443, 10.371, 20.824], [3.546, 8.934, 23.282], [10.223, 3.484, 20.696], [4.59, 7.542, 17.41], [4.744, 7.578, 15.407], [4.917, 1.941, 24.76], [3.896, 8.95, 21.142], [10.208, 7.182, 22.82], [4.956, 7.186, 22.8], [9.561, 1.261, 16.903], [6.689, 3.345, 17.604], [8.799, 5.437, 23.304], [8.704, 5.089, 16.587], [8.798, 1.937, 23.304], [0.966, 7.182, 24.399], [7.684, 7.189, 23.009], [6.206, 0.19, 24.392], [4.915, 8.939, 24.756], [2.312, 4.79, 18.958], [0.967, 3.681, 24.399], [2.428, 0.182, 22.998], [4.955, 3.685, 22.804], [5.889, 1.788, 20.591], [7.797, 0.666, 18.615], [1.44, 5.007, 17.135], [6.208, 3.688, 24.391], [8.234, 7.211, 18.72], [1.273, 8.42, 20.752], [7.355, 5.439, 24.821], [3.507, 2.057, 21.234], [2.43, 3.685, 23.002], [10.171, 8.938, 24.776], [8.852, 6.518, 15.034], [2.257, 0.818, 17.208], [2.117, 1.931, 24.816], [6.581, 4.352, 20.009], [6.208, 7.189, 24.388], [6.304, 8.647, 17.985], [0.704, 1.795, 21.093], [2.902, 7.241, 20.707], [7.436, 5.138, 18.257], [3.435, 6.678, 18.863], [3.547, 1.934, 23.284], [7.358, 1.941, 24.826], [7.68, 0.191, 23.01], [4.815, 3.681, 20.688], [7.355, 8.94, 24.822], [3.546, 5.436, 23.284], [4.365, 0.416, 20.657], [2.427, 7.184, 22.997], [8.798, 8.94, 23.303], [9.315, 8.934, 21.078], [8.939, 3.708, 18.937], [3.366, 9.148, 17.766], [4.954, 0.187, 22.803], [10.175, 1.931, 24.773], [10.206, 0.178, 22.817], [10.125, 7.17, 20.368], [7.401, 2.415, 19.511], [9.239, 5.475, 21.067], [2.631, 7.08, 16.296], [1.154, 4.615, 12.887], [7.376, 6.723, 13.482], [9.117, 0.292, 17.961], [2.966, 6.795, 13.675], [7.081, 1.285, 14.06], [9.404, 8.343, 14.07], [7.33, 7.482, 12.192], [7.719, 8.199, 17.642], [0.764, 3.024, 15.054], [5.938, 7.36, 11.524], [7.689, 7.555, 16.262], [2.388, 0.077, 19.649], [2.565, 1.49, 15.19], [4.453, 0.66, 18.62], [4.047, 5.196, 15.386], [3.068, 0.068, 18.245], [1.3, 5.8, 20.464], [3.584, 6.608, 14.982], [10.241, 3.464, 17.126], [4.639, 9.69, 11.581], [0.506, 7.176, 18.261], [10.22, 0.044, 18.961], [0.925, 3.387, 19.031], [8.218, 0.232, 14.204]]}, "structure_after_r2SCAN": {"cell_angstrom": [10.5, 10.5, 30.0], "elements": "Si O O O O O Si O O O O O Si Si O Si O O O Si O O O Si O Si Si Si O O Si Si O Si Si Si O O O Si Si O Si O O Si O O O O O Si O Si O O O O Si O Si O Si O O O O O O O O O O O O O O O Hf Hf O O O O O Hf Hf Hf Hf O O O O O O O Hf O Hf Hf O Hf O Hf Hf O O O O O Hf O O O O O O Hf O O O Hf O O Hf Hf O Hf O O Hf O Hf Hf O Hf O O O O O O Hf Hf O O O O P O P O P P O O O O Y O O P O P Y O O O O O", "tags": "11011111001111111000010010000111011000100000100000101010101000101110011111122212122121211121221121222221222111211212211212111112221221221112221111111111111111111111111111", "positions_angstrom": [[0.2, 1.16, 11.55], [9.443, 4.403, 13.764], [5.498, 1.942, 7.743], [8.623, 6.946, 11.231], [9.889, 10.373, 12.038], [3.785, 7.768, 9.999], [2.597, 6.854, 9.388], [4.436, 2.717, 15.601], [8.62, 5.064, 6.643], [3.021, 6.167, 7.949], [3.922, 1.691, 12.325], [7.882, 2.294, 12.977], [5.118, 8.411, 10.636], [9.026, 9.567, 13.137], [6.862, 4.363, 14.21], [1.557, 6.713, 16.623], [7.953, 4.464, 11.6], [2.45, 4.68, 5.74], [6.457, 4.384, 7.972], [3.416, 8.642, 6.204], [3.221, 0.674, 7.383], [8.324, 5.662, 9.155], [1.993, 8.897, 7.0], [6.089, 3.212, 6.921], [0.587, 6.754, 15.346], [8.752, 9.887, 7.265], [2.376, 6.126, 6.434], [6.188, 8.374, 7.755], [5.011, 3.895, 5.917], [3.842, 1.504, 9.817], [1.423, 4.657, 11.182], [4.575, 0.223, 12.836], [9.232, 0.253, 5.966], [8.859, 5.412, 10.636], [0.412, 3.61, 13.605], [0.744, 7.982, 7.527], [3.233, 3.182, 7.736], [9.786, 8.64, 7.438], [1.186, 7.627, 9.065], [7.53, 5.58, 7.759], [8.826, 3.444, 6.544], [0.48, 1.343, 7.583], [0.002, 1.269, 6.024], [3.533, 9.895, 5.174], [2.346, 5.769, 10.53], [3.462, 3.5, 6.136], [7.404, 2.807, 6.073], [4.726, 8.61, 7.137], [8.807, 0.345, 8.584], [3.287, 2.171, 5.23], [6.125, 0.603, 13.245], [3.953, 1.818, 8.285], [1.74, 0.728, 11.276], [2.821, 0.724, 5.777], [2.162, 3.25, 10.814], [9.991, 2.781, 5.616], [7.719, 8.986, 12.26], [9.069, 2.975, 8.086], [7.941, 3.935, 13.149], [6.768, 6.92, 7.337], [9.789, 1.638, 8.643], [0.836, 6.633, 6.596], [2.905, 1.841, 11.079], [7.237, 9.408, 7.091], [3.675, 10.369, 14.073], [10.16, 1.828, 10.183], [10.653, 2.305, 12.682], [3.229, 7.18, 5.523], [1.272, 0.677, 5.262], [10.391, 4.897, 10.631], [6.959, 1.903, 15.314], [6.088, 8.687, 9.35], [4.224, 5.608, 21.03], [4.322, 3.999, 18.775], [9.2, 9.529, 17.207], [10.679, 5.655, 24.638], [2.622, 5.66, 24.677], [8.19, 3.912, 22.869], [5.833, 3.953, 15.921], [1.474, 0.405, 24.258], [9.124, 2.425, 20.938], [10.716, 3.904, 22.681], [2.623, 9.154, 24.677], [6.2, 6.041, 17.278], [5.423, 5.666, 24.619], [0.927, 10.58, 20.682], [4.054, 9.159, 23.143], [10.684, 3.698, 20.56], [5.033, 7.764, 17.222], [5.185, 7.763, 15.211], [5.425, 2.166, 24.621], [4.4, 9.165, 21.006], [10.716, 7.406, 22.681], [5.465, 7.411, 22.661], [10.013, 1.43, 16.774], [7.11, 3.525, 17.478], [9.307, 5.662, 23.165], [9.119, 5.232, 16.463], [9.306, 2.162, 23.165], [1.474, 7.407, 24.26], [8.192, 7.414, 22.87], [6.715, 0.414, 24.253], [5.424, 9.164, 24.617], [2.733, 5.1, 18.746], [1.475, 3.906, 24.26], [2.936, 0.406, 22.859], [5.464, 3.91, 22.664], [6.338, 2.003, 20.44], [8.278, 0.849, 18.513], [1.948, 5.127, 16.868], [6.716, 3.913, 24.252], [8.676, 7.399, 18.564], [1.756, 8.629, 20.61], [7.864, 5.664, 24.682], [3.973, 2.273, 21.085], [2.938, 3.91, 22.862], [10.679, 9.162, 24.637], [9.22, 6.568, 14.903], [2.62, 1.042, 17.162], [2.625, 2.156, 24.677], [7.016, 4.545, 19.867], [6.716, 7.414, 24.25], [6.751, 8.844, 17.804], [1.167, 2.008, 20.894], [3.402, 7.47, 20.579], [7.842, 5.326, 18.137], [3.904, 6.953, 18.707], [4.055, 2.159, 23.145], [7.866, 2.166, 24.687], [8.188, 0.416, 22.871], [5.23, 3.901, 20.533], [7.863, 9.165, 24.683], [4.054, 5.661, 23.145], [4.842, 0.627, 20.527], [2.935, 7.409, 22.858], [9.306, 9.165, 23.164], [9.797, 9.149, 20.953], [9.373, 3.918, 18.813], [3.854, 9.41, 17.562], [5.463, 0.412, 22.664], [10.683, 2.156, 24.634], [10.714, 0.402, 22.678], [10.61, 7.373, 20.302], [7.858, 2.607, 19.396], [9.714, 5.689, 20.946], [3.045, 7.282, 16.063], [1.332, 4.666, 12.794], [7.58, 6.714, 13.449], [9.574, 0.453, 17.83], [3.457, 6.969, 13.454], [7.276, 1.277, 14.023], [9.682, 8.353, 13.863], [7.478, 7.464, 12.162], [8.164, 8.372, 17.482], [1.065, 3.106, 14.959], [6.074, 7.332, 11.507], [8.145, 7.714, 16.11], [2.872, 0.242, 19.538], [2.846, 1.581, 15.119], [4.887, 0.925, 18.473], [4.456, 5.388, 15.232], [3.521, 0.292, 18.122], [1.799, 6.046, 20.337], [4.026, 6.794, 14.788], [10.689, 3.647, 17.037], [4.765, 9.679, 11.573], [1.008, 7.226, 18.041], [10.688, 0.172, 18.807], [1.372, 3.682, 18.898], [8.364, 0.171, 14.164]]}, "notes_on_the_results": {"note": "This is one small cell. Its step scatters from cell to cell by 0.6 to 1.2 V, depending on the layer, so only the mean of many is a prediction. A state's shares are as the DFT code divides it among the atoms, and another division would give other shares. In 26 of the 114 cells in the mean, cutting 3 bonds or fewer would part the two films. The other 88 have a mean shift of −0.44 ± 0.13 V."}, "run_times": ["melt and quench of 2 cells with the learned potential PET-MAD, 64 runs (170 atoms): 2,610 to 5,539 s each on 4 vCPUs (AMD EPYC, Intel Xeon).", "r²SCAN relaxation, 128 runs (170 atoms): 126 to 662 s each on 16 vCPUs (AMD EPYC, Intel Xeon).", "HSE06 single point, 3 runs (170 atoms): 481 to 887 s each on 16 vCPUs (AMD EPYC, Intel Xeon)."]}